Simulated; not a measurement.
{"formula": "Ta4C3N", "space_group": "Pm-3m", "property": "surface energy and work function", "of": {"face": "(1 1 0)", "termination": "half a plane of Ta2C2, with Ta2CN at 1.57 Å beneath it as cut"}, "method": {"name": "r²SCAN on a slab", "program": "dft", "known_error": "In our r²SCAN tests, work functions were 0.2 eV too low on average and up to 0.7 (37 faces of 16 crystals), and five elements' mean surface energies within 21% of measurement; compounds' are untested."}, "notes": ["The surface stress is rough: in our test on one face of a metal, it went from 0.8 to 1.9 N/m with the mesh and the thickness.", "The cut leaves half of one plane on each side, and a face that ends in a whole plane can have very different values.", "The cut breaks 50.1 Ta–Ta (3.14 Å), 21.5 Ta–C (2.22 Å) and 7.2 Ta–N (2.22 Å) bonds per nm², for the two new faces together.", "The slab is bare and stoichiometric. A learned potential (PET-OMat) chose its cut and starting positions, from which r²SCAN relaxed it. A reconstruction may have been missed, and no other thickness was tried.", "The values leave out spin–orbit coupling."], "structure": {"cell": {"a": 4.445}, "sites": [["Ta", "1a", 0, 0, 0], ["Ta", "3c", 0, 0.5, 0.5], ["C", "3d", 0.5, 0, 0], ["N", "1b", 0.5, 0.5, 0.5]], "relaxed_in": "r²SCAN", "starting_structure": "an ordered model of a disordered alloy, made by putting other elements into a structure from the Materials Project or the Crystallography Open Database and relaxing it with the learned potential PET-OMat", "slab": {"atoms": 32, "thickness_A": 12.6, "surface_cell": {"a": 4.45, "b": 6.29, "gamma": 90.0}}}, "values": {"surface_energy_J_per_m2": 2.24, "work_function_eV": 3.81, "tensile_surface_stress_averaged_over_directions_N_per_m": 3.3, "outer_atoms_move_out_from_slab_middle_A": {"Ta": -0.3, "C": -0.02}}, "ground_state": {"method": "r²SCAN", "program": "dft", "energy_above_hull_meV_per_atom": 81, "magnetic_order": "none"}, "run_times": {"this_property": ["The learned potential PET-OMat, first guess at the structure, which DFT may not use (8 atoms): 7 s on 4 vCPUs (Intel Xeon).", "The learned potential PET-OMat, screening and relaxations of candidate slabs, 3 runs (at most 112 atoms): from 34 s to 46 s (both of those: 1 face) on 16 vCPUs, summing to 2.0 min.", "r²SCAN relaxation in a fixed cell, 4 runs (cell with vacuum): from 11 s (24 atoms, 81 k-points, 6 steps) to 4.2 min (32 atoms, 54 k-points, 7 steps) on 16 vCPUs, summing to 6.9 min.", "r²SCAN single point, 4 runs (cell with vacuum): from 16 s (24 atoms, 169 k-points) to 90 s (48 atoms, 78 k-points) on 16 vCPUs, summing to 4.0 min.", "r²SCAN single point, 3 runs (8 atoms): from 14 s (2,535 k-points) to 34 s (2,574 k-points) on 4 vCPUs (AMD EPYC), summing to 73 s.", "Together these used 3.5 vCPU-hours.", "These runs were for 4 cuts of its faces together."]}}